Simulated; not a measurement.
{"formula": "Mg5ZrIr6", "space_group": "Cmmm", "property": "orbital make-up of the electronic states", "method": {"name": "r²SCAN, with Löwdin's projections of the states", "program": "our DFT code", "known_error": "In our tests on 61 crystals, our DFT code and VASP agreed within 0.05 eV on a centre and 1 point on a share nine times in ten, but another choice of orbitals often changes a share by 10 to 60% of itself, and typically moves a centre by 0.1 eV, or by 0.3 for an early metal's d and 0.7 for a metal's p."}, "notes": ["Our DFT code projects the states on free atoms' orbitals, made orthogonal by Löwdin's method, and our own script averages over energy, so counts and shares are approximate.", "A shell's centre is the mean energy of the middle 80% of its filled states, over all its element's atoms, and its marks are the means around their 10% and 90% points. Its count includes its share of the bonds, so a formally empty shell has one too.", "Energies are from the Fermi level, and states are counted down to −12 eV, or −17 for Zr 4d. A shell may have gaps between its marks, so its centre is a mean and needn't be a level. Weight in a distant band can pull a mark far out, and the centre too.", "Densities of states are of both spins, and are converged to about 5%, except beside narrow peaks and in dips. Those at the Fermi level are averaged over about 0.1 eV, so beside a steep edge they take in its tail.", "The rest of the states lies in shells that aren't named, such as most elements' outer s, or in no orbital, as between the atoms. Most metals' empty p shells aren't projected on, so their neighbours' counts and shares take in part of that weight.", "These states are calculated without spin–orbit coupling, which would split Ir 5d."], "values": {"filled_shells": {"Zr 4d": {"electrons_per_atom": 3.1, "centre_eV": -3.09, "lower_mark_eV": -4.8, "upper_mark_eV": -1.0}, "Ir 5d": {"electrons_per_atom": 8.4, "centre_eV": -2.23, "lower_mark_eV": -4.0, "upper_mark_eV": -0.7}}, "states_at_the_fermi_level_per_eV_per_atom": 0.37, "mean_states_per_eV_per_atom_in_ranges_from_the_fermi_level": {"−1.5 to 0 eV": 1.1, "−0.3 to 0 eV": 0.45, "0 to 0.3 eV": 0.36, "0 to 1.5 eV": 0.23}, "shares_at_the_fermi_level_percent": {"Ir 5d": 54, "Zr 4d": 7, "the rest": 39}, "states_at_the_fermi_level_per_eV_per_atom_of_its_element": {"Zr 4d": 0.3, "Ir 5d": 0.4}}, "structure": {"cell": {"a": 4.423, "b": 13.222, "c": 6.254}, "sites": [["Mg", "2a", 0, 0, 0], ["Mg", "4i", 0, 0.3339, 0], ["Mg", "4j", 0, 0.3309, 0.5], ["Zr", "2d", 0, 0, 0.5], ["Ir", "4l", 0, 0.5, 0.2459], ["Ir", "8n", 0, 0.1677, 0.2471]], "relaxed_in": "r²SCAN", "starting_structure": "a calculated one from the Alexandria database"}, "ground_state": {"method": "r²SCAN", "program": "our DFT code", "energy_above_hull_meV_per_atom": 34, "magnetic_order": "none"}, "notes_on_the_results": {"notes": ["Within 1.5 eV of the Fermi level the density of states, per eV and atom and averaged over about 0.1 eV, is highest (1.68) at −1.20 eV. Within 1.5 eV of the Fermi level it is lowest (0.11) at +1.10 eV."]}, "run_times": {"this_property": ["Our DFT code, r²SCAN single point with density of states (12 atoms, 486 k-points, 2,816-point k-mesh for the density of states): 40 s on 16 vCPUs (AMD EPYC)."]}}